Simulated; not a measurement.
{"material": "Re₃B on 6H-SiC(000-1)", "family": "contacts to silicon carbide", "design": {"semiconductor": "6H-SiC", "face": "(000-1)", "contact": "Re3B"}, "name": "Re₃B on 6H-SiC(000-1)", "semiconductor": "6H-SiC", "semiconductor_face": "(000-1)", "contact": "Re3B", "contact_structure": "relaxed from COD 1511311", "contact_space_group": "Cmcm", "spin": "none, so any magnetic order is left out", "terminating_element": null, "segregated_element": null, "method": "Periodic cells of alternating semiconductor and contact, each with two interfaces and its own orientation of the contact, which takes the strain. The learned potential PET-MAD chose each cell's endings and arrangement. Our DFT code then relaxed all but the semiconductor's middle in r²SCAN (PAW, 480 eV). A barrier joins r²SCAN's Fermi level to the bulk's HSE06 band edges through the electrostatic potential in that middle, with spin–orbit coupling in the valence edge. It is the named face's, and the interface energy is the mean of that face's and the opposite one's. The interface energy is against the bulk semiconductor and the strained contact, whose strain energy is the learned potential's, at the chemical potentials given, which are in the middle of any range that is left free, and against the pure element for any added atoms. That with no reservoir has each cell at the potentials that favour it least, of those that the two crystals allow. A relaxation has settled once its forces are under 0.12 eV/Å and the next step promises under 0.03 eV, or once they are under 0.35 eV/Å and two steps have gained under 0.03 eV.", "check_against_measurements": {"summary": "This method failed its comparison with measurements on such contacts. Against 8 published barriers of cleanly laid or reacted contacts on bare 6H-SiC, it was 0.39 eV off (root mean square), and 0.18 eV too high on average. Seven more, on oxygen-covered 3C-SiC, were 0.71 eV too low. Over all 15, the difference between two contacts was 0.51 eV off, which is worse than the 0.41 eV of predicting none, and had the right sign in only 12 of 23 pairs that differ by 0.2 eV or more. Most compounds, and interface energies, are unchecked. The calculated gaps are 0.11 to 0.14 eV under the measured ones in Hara's thesis (Kyoto University). So these values are this method's, and aren't known to be a real contact's.", "properties": {}}, "notes": ["with one cell, the barrier is that of the arrangement found, and another search could give a different one", "on this polar face the barrier is rough, as the potential's slope in the semiconductor's middle is followed in a straight line to the face", "every interface is clean and at 0 K; the search lets the outer 3 to 4 Å of each crystal mix, which for a reactive metal can take up most or all of the contact, as that may be only 11 Å thick", "the search is short and can miss the lowest arrangement, and the barriers have no image lowering or band bending", "the k-mesh is shifted to leave out the zone's centre, so states at a band's very edge aren't sampled; a negative barrier means that the Fermi level lies in the band, and its size is rough", "VASP supplied the band edges' small steps from the k-mesh to the true extrema, and the spin–orbit shift", "the search could add or remove outer atoms, so the element that meets the contact needn't be the one that usually ends this face"], "electron_barrier_eV": 1.18, "hole_barrier_eV": 1.73, "hse06_band_gap_eV": 2.91, "interface_energy_J_per_m2": 2.69, "interface_energy_with_no_reservoir_J_per_m2": 3.04, "values_are": "means over the cells", "cells_without_a_result": 0, "barrier_standard_error_eV": 0.27, "barrier_standard_error_is": "from the 0.27 eV by which such a contact's cells usually scatter", "chemical_potentials_against_the_elements_eV": {"Si": -0.36, "C": -0.36, "Re": -0.15, "B": -0.45}, "cells": [{"contact_face": "(001)", "contact_strains_percent": [0.9, -4.0], "area_angstrom2": 65.6, "formula": "C72B20Re60Si80", "electron_barrier_eV": 1.18, "hole_barrier_eV": 1.73, "interface_energy_J_per_m2": 2.69, "rough_electron_barrier_at_the_opposite_face_eV": 0.91, "k_mesh": [4, 4, 1], "largest_force_eV_per_angstrom": 0.07, "relaxation_settled": true, "thickest_mixed_layer_angstrom": 0.0, "contact_atoms": 80, "contact_atoms_over_3.6_angstrom_from_the_semiconductors": 50, "structure_from_the_learned_potential": {"lattice_angstrom": [[-3.077, 5.329, 0.0], [-7.692, -7.993, 0.0], [1.443, 3.404, 39.76]], "species": ["Re", "Re", "Re", "Re", "Re", "B", "B", "B", "B", "B", "Re", "Re", "Re", "Re", "Re", "Re", "Re", "Re", "Re", "Re", "Si", "Si", "Si", "Si", "Si", "Si", "Si", "Si", "C", "C", "C", "C", "C", "C", "C", "C", "Si", "Si", "Si", "Si", "Si", "Si", "Si", "Si", "C", "C", "C", "C", "C", "C", "C", "C", "Si", "Si", "Si", "Si", "Si", "Si", "Si", "Si", "C", "C", "C", "C", "C", "C", "C", "C", "Si", "Si", "Si", "Si", "Si", "Si", "Si", "Si", "C", "C", "C", "C", "C", "C", "C", "C", "Si", "Si", "Si", "Si", "Si", "Si", "Si", "Si", "C", "C", "C", "C", "C", "C", "C", "C", "Si", "Si", "Si", "Si", "Si", "Si", "Si", "Si", "C", "C", "C", "C", "C", "C", "C", "C", "Si", "Si", "Si", "Si", "Si", "Si", "Si", "Si", "C", "C", "C", "C", "C", "C", "C", "C", "Si", "Si", "Si", "Si", "Si", "Si", "Si", "Si", "C", "C", "C", "C", "C", "C", "C", "C", "Si", "Si", "Si", "Si", "Si", "Si", "Si", "Si", "C", "C", "C", "C", "C", "C", "C", "C", "Si", "Si", "Si", "Si", "Si", "Si", "Si", "Si", "Re", "Re", "Re", "Re", "Re", "Re", "Re", "Re", "Re", "Re", "B", "B", "B", "B", "B", "Re", "Re", "Re", "Re", "Re", "Re", "Re", "Re", "Re", "Re", "B", "B", "B", "B", "B", "Re", "Re", "Re", "Re", "Re", "Re", "Re", "Re", "Re", "Re", "Re", "Re", "Re", "Re", "Re", "B", "B", "B", "B", "B", "Re", "Re", "Re", "Re", "Re", "Re", "Re", "Re", "Re", "Re"], "cartesian_positions_angstrom": [[-8.038, -1.963, -15.0], [-8.983, -4.666, -14.936], [-7.104, 0.716, -14.908], [-2.212, 0.654, -14.83], [-3.121, -1.982, -14.828], [-7.337, -3.664, -13.763], [-8.256, -6.34, -13.694], [-6.433, -0.958, -13.583], [-1.488, -1.014, -13.512], [-5.503, 1.68, -13.461], [-6.19, -5.509, -13.469], [-10.156, -2.854, -13.401], [-5.303, -2.851, -13.312], [-3.367, 2.474, -13.232], [-4.359, -0.196, -13.211], [-7.839, -2.079, -12.402], [-8.514, -4.689, -12.282], [-6.986, 0.619, -12.207], [-1.723, 0.66, -12.124], [-2.834, -2.01, -12.107], [-6.145, -3.447, -10.584], [-4.639, -0.788, -10.526], [-3.168, 1.877, -10.478], [-7.731, -6.249, -10.42], [-9.314, -3.511, -10.359], [-1.525, -0.919, -10.252], [-7.624, -0.901, -10.27], [-6.079, 1.75, -10.216], [-7.688, -4.423, -9.873], [-4.637, -4.414, -9.812], [-9.25, -1.746, -9.788], [-1.589, 0.908, -9.753], [-3.114, -1.759, -9.744], [-6.078, -1.758, -9.723], [-3.083, 3.573, -9.683], [-4.557, 0.902, -9.688], [-7.697, -4.441, -7.933], [-9.237, -1.769, -7.874], [-4.618, -4.434, -7.882], [-1.562, 0.893, -7.874], [-6.123, -1.78, -7.866], [-3.088, -1.774, -7.854], [-4.593, 0.884, -7.833], [-3.078, 3.553, -7.824], [-6.158, -5.319, -7.283], [-7.689, -2.668, -7.288], [-9.221, -5.327, -7.258], [-7.699, -7.98, -7.253], [-6.154, 0.002, -7.256], [-4.607, -2.675, -7.236], [-4.621, 2.667, -7.232], [-3.071, -0.01, -7.224], [-7.692, -2.667, -5.369], [-6.157, -0.001, -5.352], [-4.617, 2.665, -5.339], [-6.155, -5.324, -5.363], [-4.611, -2.668, -5.341], [-3.072, -0.001, -5.334], [-9.222, -5.327, -5.353], [-0.001, 0.007, -5.35], [-9.228, -1.773, -4.734], [-4.617, -4.443, -4.724], [-3.076, -1.777, -4.713], [-7.689, -4.438, -4.728], [-6.155, -1.779, -4.729], [-4.617, 0.886, -4.72], [-3.074, 3.555, -4.726], [-1.536, 0.892, -4.718], [-9.23, -1.776, -2.831], [-4.615, -4.441, -2.831], [-3.077, -1.776, -2.831], [-7.692, -4.441, -2.831], [-6.153, -1.776, -2.831], [-4.615, 0.888, -2.831], [-3.077, 3.553, -2.831], [-1.538, 0.888, -2.831], [-7.692, -6.217, -2.204], [-6.153, -3.553, -2.204], [-4.615, -0.888, -2.204], [-9.23, -3.553, -2.204], [-7.692, -0.888, -2.204], [-6.153, 1.776, -2.204], [-1.538, -0.888, -2.204], [-3.077, 1.776, -2.204], [-7.692, -6.217, -0.317], [-6.153, -3.553, -0.317], [-4.615, -0.888, -0.317], [-9.23, -3.553, -0.317], [-7.692, -0.888, -0.317], [-6.153, 1.776, -0.317], [-1.538, -0.888, -0.317], [-3.077, 1.776, -0.317], [-7.692, -2.664, 0.307], [-6.153, 0.0, 0.307], [-4.615, 2.664, 0.307], [-6.153, -5.329, 0.307], [-4.615, -2.664, 0.307], [-3.077, 0.0, 0.307], [-9.23, -5.329, 0.307], [0.0, 0.0, 0.307], [-7.692, -2.664, 2.2], [-6.153, 0.0, 2.2], [-4.615, 2.664, 2.2], [-6.153, -5.329, 2.2], [-4.615, -2.664, 2.2], [-3.077, 0.0, 2.2], [-9.23, -5.329, 2.2], [0.0, 0.0, 2.2], [-7.692, -6.217, 2.831], [-6.153, -3.553, 2.831], [-4.615, -0.888, 2.831], [-9.23, -3.553, 2.831], [-7.692, -0.888, 2.831], [-6.153, 1.776, 2.831], [-1.538, -0.888, 2.831], [-3.077, 1.776, 2.831], [-7.692, -6.221, 4.711], [-6.15, -3.55, 4.72], [-4.614, -0.887, 4.723], [-9.23, -3.556, 4.716], [-7.689, -0.887, 4.725], [-6.155, 1.774, 4.723], [-1.543, -0.895, 4.714], [-3.077, 1.773, 4.716], [-9.232, -1.776, 5.339], [-4.617, -4.438, 5.362], [-3.082, -1.782, 5.354], [-7.686, -4.446, 5.336], [-6.146, -1.774, 5.363], [-4.615, 0.89, 5.357], [-3.082, 3.55, 5.339], [-1.538, 0.879, 5.336], [-7.683, -4.452, 7.214], [-1.533, 0.872, 7.215], [-9.23, -1.779, 7.221], [-3.087, 3.549, 7.22], [-3.086, -1.786, 7.245], [-4.618, 0.895, 7.248], [-4.621, -4.435, 7.257], [-6.142, -1.773, 7.258], [-1.542, 2.655, 7.802], [-7.693, -2.672, 7.817], [-3.072, -0.01, 7.854], [-10.758, -2.675, 7.855], [-6.162, 0.017, 7.877], [-4.628, 2.674, 7.881], [-6.149, -5.342, 7.887], [-4.607, -2.671, 7.938], [-1.544, 2.654, 9.66], [-7.705, -2.678, 9.678], [-3.05, -0.006, 9.737], [-10.743, -2.692, 9.756], [-6.167, 0.042, 9.77], [-4.638, 2.684, 9.79], [-6.159, -5.361, 9.803], [-4.608, -2.663, 9.883], [-6.188, -1.751, 10.293], [-7.715, -4.444, 10.302], [-1.49, 0.899, 10.313], [-4.586, 0.896, 10.338], [-3.076, 3.516, 10.349], [-9.215, -1.836, 10.408], [-4.648, -4.458, 10.53], [-3.076, -1.732, 10.532], [-6.524, -1.54, 12.062], [-8.083, -4.345, 12.124], [-4.201, 0.864, 12.152], [-1.559, 1.12, 12.172], [-2.886, 3.324, 12.233], [-8.97, -1.957, 12.357], [-4.96, -4.822, 12.511], [-3.011, -1.395, 12.529], [-6.517, -3.153, 13.79], [-7.28, -5.855, 13.809], [-5.441, -0.387, 13.82], [-0.743, -0.412, 13.866], [-4.667, 2.368, 13.924], [-4.104, -2.272, 15.021], [-4.935, -4.958, 15.095], [-8.954, -2.333, 15.135], [-2.24, 3.046, 15.144], [-3.148, 0.425, 15.16], [-7.841, -4.184, 15.189], [-6.882, -1.495, 15.186], [-5.967, 1.211, 15.226], [-1.062, 1.227, 15.263], [-2.026, -1.417, 15.372], [-7.205, -5.787, 16.554], [-6.306, -3.142, 16.547], [-5.4, -0.46, 16.578], [-3.499, 4.892, 16.596], [-4.442, 2.224, 16.62], [-2.101, 1.555, 17.446], [-8.861, -3.805, 17.446], [-3.061, -1.114, 17.415], [-7.942, -1.144, 17.424], [-3.949, -3.78, 17.405], [-5.463, 2.548, 18.723], [-1.462, -0.128, 18.713], [-6.4, -0.12, 18.729], [-8.214, -5.465, 18.749], [-7.308, -2.803, 18.742], [-7.076, -7.31, 18.938], [-6.157, -4.649, 18.908], [-3.383, 3.362, 18.951], [-5.249, -1.978, 18.899], [-4.322, 0.692, 18.93], [-1.863, 1.475, 20.18], [-8.638, -3.855, 20.192], [-2.79, -1.173, 20.151], [-7.725, -1.185, 20.17], [-3.724, -3.833, 20.151], [-4.251, 2.182, 21.304], [-0.255, -0.502, 21.332], [-5.193, -0.501, 21.263], [-7.041, -5.859, 21.305], [-6.125, -3.189, 21.262], [-0.668, 1.085, 22.784], [-7.442, -4.258, 22.742], [-1.567, -1.556, 22.765], [-6.5, -1.577, 22.703], [-5.563, 1.11, 22.7], [-3.661, -2.366, 22.484], [-2.743, 0.298, 22.525], [-4.594, -5.055, 22.494], [-1.827, 2.94, 22.563], [-8.599, -2.404, 22.546], [-3.992, 2.11, 24.089], [-0.004, -0.565, 24.128], [-4.911, -0.566, 23.996], [-6.797, -5.917, 24.074], [-5.866, -3.257, 23.991]]}, "structure_relaxed_in_r2scan": {"lattice_angstrom": [[-3.077, 5.329, 0.0], [-7.692, -7.993, 0.0], [1.5, 3.413, 39.831]], "species": ["Re", "Re", "Re", "Re", "Re", "B", "B", "B", "B", "B", "Re", "Re", "Re", "Re", "Re", "Re", "Re", "Re", "Re", "Re", "Si", "Si", "Si", "Si", "Si", "Si", "Si", "Si", "C", "C", "C", "C", "C", "C", "C", "C", "Si", "Si", "Si", "Si", "Si", "Si", "Si", "Si", "C", "C", "C", "C", "C", "C", "C", "C", "Si", "Si", "Si", "Si", "Si", "Si", "Si", "Si", "C", "C", "C", "C", "C", "C", "C", "C", "Si", "Si", "Si", "Si", "Si", "Si", "Si", "Si", "C", "C", "C", "C", "C", "C", "C", "C", "Si", "Si", "Si", "Si", "Si", "Si", "Si", "Si", "C", "C", "C", "C", "C", "C", "C", "C", "Si", "Si", "Si", "Si", "Si", "Si", "Si", "Si", "C", "C", "C", "C", "C", "C", "C", "C", "Si", "Si", "Si", "Si", "Si", "Si", "Si", "Si", "C", "C", "C", "C", "C", "C", "C", "C", "Si", "Si", "Si", "Si", "Si", "Si", "Si", "Si", "C", "C", "C", "C", "C", "C", "C", "C", "Si", "Si", "Si", "Si", "Si", "Si", "Si", "Si", "C", "C", "C", "C", "C", "C", "C", "C", "Si", "Si", "Si", "Si", "Si", "Si", "Si", "Si", "Re", "Re", "Re", "Re", "Re", "Re", "Re", "Re", "Re", "Re", "B", "B", "B", "B", "B", "Re", "Re", "Re", "Re", "Re", "Re", "Re", "Re", "Re", "Re", "B", "B", "B", "B", "B", "Re", "Re", "Re", "Re", "Re", "Re", "Re", "Re", "Re", "Re", "Re", "Re", "Re", "Re", "Re", "B", "B", "B", "B", "B", "Re", "Re", "Re", "Re", "Re", "Re", "Re", "Re", "Re", "Re"], "cartesian_positions_angstrom": [[-8.069, -2.015, -15.038], [-9.025, -4.701, -15.006], [-7.141, 0.662, -14.953], [-2.259, 0.631, -14.896], [-3.145, -2.02, -14.888], [-7.305, -3.734, -13.839], [-8.259, -6.386, -13.781], [-6.416, -1.016, -13.678], [-1.504, -1.064, -13.609], [-5.496, 1.634, -13.571], [-6.203, -5.566, -13.469], [-10.184, -2.872, -13.468], [-5.309, -2.89, -13.36], [-3.385, 2.442, -13.285], [-4.365, -0.231, -13.273], [-7.804, -2.15, -12.474], [-8.598, -4.689, -12.456], [-6.948, 0.554, -12.313], [-1.761, 0.64, -12.262], [-2.857, -2.055, -12.24], [-6.186, -3.437, -10.547], [-4.667, -0.79, -10.544], [-3.17, 1.869, -10.487], [-7.737, -6.193, -10.462], [-9.27, -3.544, -10.381], [-1.532, -0.917, -10.319], [-7.651, -0.913, -10.328], [-6.105, 1.735, -10.274], [-7.672, -4.41, -9.785], [-4.658, -4.419, -9.819], [-9.272, -1.754, -9.797], [-1.59, 0.914, -9.801], [-3.117, -1.769, -9.783], [-6.094, -1.744, -9.708], [-3.089, 3.576, -9.708], [-4.572, 0.899, -9.702], [-7.684, -4.436, -7.894], [-9.241, -1.771, -7.886], [-4.621, -4.44, -7.888], [-1.559, 0.895, -7.894], [-6.124, -1.771, -7.857], [-3.086, -1.777, -7.872], [-4.594, 0.886, -7.847], [-3.08, 3.557, -7.848], [-6.151, -5.327, -7.258], [-7.69, -2.656, -7.268], [-9.225, -5.327, -7.258], [-7.704, -7.98, -7.255], [-6.15, 0.011, -7.248], [-4.602, -2.674, -7.238], [-4.617, 2.67, -7.239], [-3.066, -0.008, -7.234], [-7.688, -2.66, -5.364], [-6.157, 0.004, -5.354], [-4.618, 2.665, -5.348], [-6.15, -5.328, -5.356], [-4.609, -2.671, -5.346], [-3.071, -0.002, -5.343], [-9.224, -5.327, -5.357], [-0.002, 0.007, -5.354], [-9.229, -1.776, -4.726], [-4.617, -4.443, -4.716], [-3.077, -1.777, -4.714], [-7.689, -4.436, -4.726], [-6.149, -1.775, -4.725], [-4.615, 0.886, -4.72], [-3.076, 3.554, -4.726], [-1.537, 0.893, -4.718], [-9.23, -1.776, -2.831], [-4.615, -4.441, -2.831], [-3.077, -1.776, -2.831], [-7.692, -4.441, -2.831], [-6.153, -1.776, -2.831], [-4.615, 0.888, -2.831], [-3.077, 3.553, -2.831], [-1.538, 0.888, -2.831], [-7.692, -6.217, -2.204], [-6.153, -3.553, -2.204], [-4.615, -0.888, -2.204], [-9.23, -3.553, -2.204], [-7.692, -0.888, -2.204], [-6.153, 1.776, -2.204], [-1.538, -0.888, -2.204], [-3.077, 1.776, -2.204], [-7.692, -6.217, -0.317], [-6.153, -3.553, -0.317], [-4.615, -0.888, -0.317], [-9.23, -3.553, -0.317], [-7.692, -0.888, -0.317], [-6.153, 1.776, -0.317], [-1.538, -0.888, -0.317], [-3.077, 1.776, -0.317], [-7.692, -2.664, 0.307], [-6.153, 0.0, 0.307], [-4.615, 2.664, 0.307], [-6.153, -5.329, 0.307], [-4.615, -2.664, 0.307], [-3.077, 0.0, 0.307], [-9.23, -5.329, 0.307], [0.0, 0.0, 0.307], [-7.692, -2.664, 2.2], [-6.153, 0.0, 2.2], [-4.615, 2.664, 2.2], [-6.153, -5.329, 2.2], [-4.615, -2.664, 2.2], [-3.077, 0.0, 2.2], [-9.23, -5.329, 2.2], [0.0, 0.0, 2.2], [-7.692, -6.217, 2.831], [-6.153, -3.553, 2.831], [-4.615, -0.888, 2.831], [-9.23, -3.553, 2.831], [-7.692, -0.888, 2.831], [-6.153, 1.776, 2.831], [-1.538, -0.888, 2.831], [-3.077, 1.776, 2.831], [-7.69, -6.219, 4.711], [-6.148, -3.549, 4.722], [-4.613, -0.885, 4.725], [-9.229, -3.553, 4.718], [-7.687, -0.883, 4.727], [-6.152, 1.778, 4.724], [-1.541, -0.892, 4.718], [-3.076, 1.775, 4.719], [-9.23, -1.772, 5.339], [-4.611, -4.433, 5.362], [-3.08, -1.778, 5.355], [-7.685, -4.444, 5.335], [-6.143, -1.772, 5.36], [-4.613, 0.893, 5.359], [-3.079, 3.551, 5.34], [-1.535, 0.884, 5.337], [-7.679, -4.445, 7.216], [-1.528, 0.877, 7.22], [-9.228, -1.772, 7.223], [-3.084, 3.552, 7.226], [-3.08, -1.781, 7.249], [-4.614, 0.902, 7.255], [-4.611, -4.428, 7.26], [-6.135, -1.768, 7.258], [-1.535, 2.662, 7.81], [-7.688, -2.663, 7.812], [-3.066, -0.003, 7.852], [-10.756, -2.672, 7.851], [-6.152, 0.019, 7.881], [-4.623, 2.683, 7.893], [-6.142, -5.329, 7.879], [-4.601, -2.663, 7.937], [-1.536, 2.662, 9.677], [-7.71, -2.665, 9.671], [-3.053, 0.004, 9.736], [-10.755, -2.684, 9.754], [-6.157, 0.029, 9.779], [-4.629, 2.694, 9.812], [-6.158, -5.34, 9.791], [-4.611, -2.663, 9.889], [-6.196, -1.76, 10.317], [-7.709, -4.426, 10.312], [-1.499, 0.902, 10.328], [-4.586, 0.902, 10.345], [-3.062, 3.525, 10.386], [-9.238, -1.813, 10.374], [-4.623, -4.467, 10.518], [-3.082, -1.722, 10.538], [-6.585, -1.638, 12.098], [-8.009, -4.271, 12.15], [-4.222, 0.876, 12.16], [-1.612, 1.085, 12.193], [-2.813, 3.362, 12.283], [-9.024, -1.904, 12.294], [-4.802, -4.82, 12.486], [-3.077, -1.379, 12.553], [-6.401, -3.278, 13.837], [-7.373, -5.92, 13.861], [-5.46, -0.412, 13.819], [-0.766, -0.452, 13.938], [-4.748, 2.341, 13.956], [-4.142, -2.318, 15.064], [-4.941, -5.036, 15.14], [-8.95, -2.364, 15.165], [-2.298, 3.01, 15.132], [-3.227, 0.374, 15.18], [-7.872, -4.212, 15.156], [-6.862, -1.567, 15.138], [-5.993, 1.173, 15.267], [-1.151, 1.204, 15.307], [-2.075, -1.43, 15.418], [-7.259, -5.802, 16.574], [-6.384, -3.155, 16.588], [-5.466, -0.497, 16.603], [-3.545, 4.871, 16.617], [-4.488, 2.184, 16.641], [-2.208, 1.528, 17.461], [-8.972, -3.822, 17.453], [-3.144, -1.15, 17.435], [-8.072, -1.165, 17.432], [-4.063, -3.814, 17.407], [-5.515, 2.501, 18.699], [-1.501, -0.168, 18.689], [-6.447, -0.166, 18.702], [-8.257, -5.508, 18.704], [-7.358, -2.843, 18.708], [-7.099, -7.34, 18.999], [-6.185, -4.678, 18.97], [-3.415, 3.327, 19.003], [-5.275, -2.01, 18.953], [-4.354, 0.657, 18.973], [-1.85, 1.416, 20.175], [-8.634, -3.921, 20.19], [-2.787, -1.235, 20.166], [-7.712, -1.25, 20.18], [-3.718, -3.904, 20.168], [-4.267, 2.159, 21.321], [-0.269, -0.522, 21.343], [-5.206, -0.518, 21.299], [-7.047, -5.847, 21.32], [-6.136, -3.186, 21.297], [-0.654, 1.065, 22.79], [-7.414, -4.259, 22.788], [-1.554, -1.589, 22.797], [-6.476, -1.587, 22.768], [-5.535, 1.078, 22.757], [-3.643, -2.412, 22.487], [-2.723, 0.253, 22.507], [-4.585, -5.087, 22.472], [-1.797, 2.906, 22.534], [-8.583, -2.434, 22.507], [-3.915, 2.066, 24.089], [0.049, -0.604, 24.106], [-4.834, -0.606, 24.024], [-6.748, -5.936, 24.066], [-5.793, -3.287, 24.019]]}}], "notes_on_the_results": {"notes": ["the search could add or remove atoms at the chemical potentials given, as if from a reservoir, and the interface energy includes what that gained; had the two crystals been their only source, with pure elements left over, the same cells would give 3.04 J/m², or less if those elements reacted in turn"]}, "run_times": ["structure search with the learned potential PET-MAD, 2 runs (165 to 232 atoms): 848 to 1,145 s each on 16 vCPUs (AMD EPYC).", "r²SCAN relaxation in our DFT code (232 atoms): 565 s on 16 vCPUs (Intel Xeon).", "r²SCAN single point in our DFT code (232 atoms): 1,857 s on 16 vCPUs (Intel Xeon)."]}